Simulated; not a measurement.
{"formula": "TiMnRu2", "space_group": "P4/mmm", "property": "relaxed structure and formation energy", "method": {"name": "r²SCAN", "program": "dft", "known_error": "On magnetic metals in our tests, it missed measured formation enthalpies by 0.08 eV per atom and volumes by 2% on average. Its competing phases and elements may have used any of our builds. Put on one zero, their energies agreed within 0.13 meV per atom in nine of ten, but about one magnetic run in fifty ended in another state."}, "notes": ["A learned potential took the relaxation's first steps, and DFT finished it. No distortion of lower symmetry was looked for, except any that an order of spins or orbitals brings, so the crystal may be unstable against one.", "The hull is built from a list of measured and predicted phases of these elements, in the same method. Most of those were relaxed by a learned potential and then loosely by DFT, which in a few left the potential's cell as it was.", "In our tests the cohesive energies of 22 transition metals missed by 0.4 eV per atom on average, and a compound carries its elements' errors in proportion.", "The states at the Fermi level are averaged over about 0.1 eV.", "The formation energy is relative to ω-Ti (lower in r²SCAN than its usual form), antiferromagnetic δ-Mn (lower in r²SCAN than its usual form) and hcp Ru.", "Our list of phases has no other structure of this formula, so none was compared.", "r²SCAN can give a metal moments that are too large, or that the real one lacks, and can choose the wrong order."], "structure": {"cell": {"a": 4.259, "c": 3.064}, "sites": [["Ti", "1a", 0, 0, 0], ["Mn", "1c", 0.5, 0.5, 0], ["Ru", "2e", 0, 0.5, 0.5]], "relaxed_in": "r²SCAN", "before_relaxation": {"source": "a calculated one from the Alexandria database", "space_group": "P4/mmm", "cell": {"a": 4.278, "c": 3.069}, "sites": [["Ti", "1a", 0, 0, 0], ["Mn", "1c", 0.5, 0.5, 0], ["Ru", "2e", 0, 0.5, 0.5]]}}, "values": {"formation_energy_eV_per_atom": -0.492, "energy_above_hull_meV_per_atom": 0, "cohesive_energy_eV_per_atom": 5.62, "band_gap_eV": 0.0, "states_at_fermi_level_per_eV_per_atom": 0.46, "unenhanced_sommerfeld_coefficient_mJ_per_K2_per_mol_of_atoms": 1.09, "density_g_per_cm3": 9.11, "volume_Å3_per_atom": 13.9, "magnetic_order": "ferromagnetic", "kind_of_order_is_decided_in_this_method": true, "net_moment_μB_per_formula_unit": 3.27, "dimensions_of_bonding": 3, "is_polar": false, "nearest_neighbours_Å": {"Mn–Ru": 2.62, "Ti–Ru": 2.62}, "neighbours": {"Ti": "8 Ru at 2.62 Å, 4 Mn at 3.01 Å and 2 Ti at 3.06 Å", "Mn": "8 Ru at 2.62 Å, 4 Ti at 3.01 Å and 2 Mn at 3.06 Å", "Ru": "4 Ti at 2.62 Å, 4 Mn at 2.62 Å and 6 Ru (4 at 3.01 and 2 at 3.06 Å)"}, "lowest_mixture_of_other_formulas": [{"formula": "MnRu", "space_group": "Pm-3m", "share_of_atoms": 0.5, "formation_energy_eV_per_atom": -0.122, "structure_is_by_analogy": true}, {"formula": "TiRu", "space_group": "Pm-3m", "share_of_atoms": 0.5, "formation_energy_eV_per_atom": -0.839, "structure_is_from": "the Materials Project"}], "energy_above_that_mixture_meV_per_atom": -12}, "run_times": {"relaxation_and_ground_state": ["The learned potential PET-OMat, first guess at the structure, which DFT may not use (4 atoms): 7 s on 4 vCPUs (Intel Xeon).", "r²SCAN single point, 13 runs (spin-polarised): from 5 s (4 atoms, 160 k-points) to 31 s (16 atoms, 196 k-points, light settings) on 4 vCPUs (AMD EPYC), summing to 3.4 min.", "r²SCAN single point, 3 runs (16 atoms, spin-polarised): from 13 s (256 k-points, light settings) to 67 s (936 k-points) on 16 vCPUs (AMD EPYC), summing to 94 s.", "r²SCAN relaxation (4 atoms, 686 k-points, spin-polarised, 4 steps): 14 s on 4 vCPUs (Intel Xeon).", "r²SCAN relaxation, 4 runs (spin-polarised): from 12 s (8 atoms, 7×7×7 k-mesh, 4 steps) to 71 s (16 atoms, 936 k-points, 4 steps) on 16 vCPUs (AMD EPYC), summing to 1.9 min.", "r²SCAN single point with band energies (4 atoms, 3,744 k-points, bands at 354 k-points, spin-polarised): 15 s on 16 vCPUs (AMD EPYC).", "Together these used 74 vCPU-minutes."]}}